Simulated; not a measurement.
{"formula": "C12H12AgN5O5S", "space_group": "P-1", "property": "electric field gradients and quadrupole couplings", "method": {"name": "r²SCAN+rVV10", "program": "dft", "known_error": "In our tests on 74 crystals, 83 quadrupole couplings of various elements lay typically 10% from the measured ones, and within 25% four times in five, though small ones can be far off."}, "notes": ["The gradients are for atoms at rest. Vzz is the tensor's principal value of largest size. A coupling is the size of eQVzz/h, for the isotope's tabulated quadrupole moment Q (Stone, IAEA, INDC(NDS)-0833, 2021). A site's number counts its element's sites in the structure's order.", "Our tests had no ²H, and no ¹⁴N in a molecule. Where water or a CH₃, NH₃ or NH₄ group turns, a measured coupling is an average, and can be far smaller.", "The remaining notes are on the crystal's structure and ground state.", "r²SCAN+rVV10 puts Cu's and Ag's filled d levels too high, so such a compound's gap is typically 0.6 to 1.1 eV too narrow, and can close."], "caution": "Some of these results are doubtful; see the notes after them.", "structure": {"cell": {"a": 5.475, "b": 9.959, "c": 13.681, "alpha": 100.48, "beta": 94.9, "gamma": 101.37}, "sites": [["Ag", "2i", 0.1549, 0.3236, 0.4174], ["C", "2i", 0.0601, 0.1902, 0.0333], ["C", "2i", 0.093, 0.6719, 0.3813], ["C", "2i", 0.1454, 0.4264, 0.6562], ["C", "2i", 0.1302, 0.8082, 0.8157], ["C", "2i", 0.1437, 0.856, 0.9183], ["C", "2i", 0.2701, 0.2825, 0.0888], ["C", "2i", 0.2671, 0.3247, 0.1915], ["C", "2i", 0.272, 0.7033, 0.3179], ["C", "2i", 0.353, 0.8106, 0.5189], ["C", "2i", 0.4558, 0.1556, 0.5389], ["C", "2i", 0.4826, 0.4169, 0.2567], ["C", "2i", 0.5005, 0.7923, 0.3586], ["O", "2i", 0.0025, 0.0255, 0.3518], ["O", "2i", 0.026, 0.1277, 0.7864], ["O", "2i", 0.2157, 0.5899, 0.065], ["O", "2i", 0.3145, 0.0327, 0.2635], ["O", "2i", 0.4945, 0.856, 0.1211], ["N", "2i", 0.0699, 0.2808, 0.2386], ["N", "2i", 0.0965, 0.9777, 0.277], ["N", "2i", 0.1307, 0.7274, 0.4804], ["N", "2i", 0.2843, 0.4876, 0.5965], ["N", "2i", 0.5065, 0.424, 0.3543], ["H", "2i", 0.0535, 0.1549, 0.9532], ["H", "2i", 0.0524, 0.599, 0.0384], ["H", "2i", 0.2328, 0.6583, 0.2382], ["H", "2i", 0.2858, 0.8421, 0.7753], ["H", "2i", 0.2795, 0.0871, 0.5036], ["H", "2i", 0.3111, 0.9275, 0.959], ["H", "2i", 0.3407, 0.135, 0.842], ["H", "2i", 0.433, 0.3205, 0.0537], ["H", "2i", 0.3559, 0.1794, 0.6882], ["H", "2i", 0.41, 0.9135, 0.1671], ["H", "2i", 0.3155, 0.6865, 0.0839], ["H", "2i", 0.3785, 0.8542, 0.5986], ["S", "2i", 0.2726, 0.4759, 0.7809]], "relaxed_in": "r²SCAN+rVV10", "starting_structure": "a measured one from the Crystallography Open Database"}, "values": {"sites": {"Ag": {"Vzz_1e21_V_per_m2": 17.5, "asymmetry": 0.77}, "C1": {"Vzz_1e21_V_per_m2": 3.98, "asymmetry": 0.08}, "C2": {"Vzz_1e21_V_per_m2": -1.92, "asymmetry": 0.86}, "C3": {"Vzz_1e21_V_per_m2": -2.38, "asymmetry": 0.05}, "C4": {"Vzz_1e21_V_per_m2": 3.02, "asymmetry": 0.76}, "C5": {"Vzz_1e21_V_per_m2": 3.49, "asymmetry": 0.05}, "C6": {"Vzz_1e21_V_per_m2": 3.16, "asymmetry": 0.19}, "C7": {"Vzz_1e21_V_per_m2": -1.84, "asymmetry": 0.98}, "C8": {"Vzz_1e21_V_per_m2": 3.18, "asymmetry": 0.22}, "C9": {"Vzz_1e21_V_per_m2": 3.32, "asymmetry": 0.81}, "C10": {"Vzz_1e21_V_per_m2": 3.51, "asymmetry": 0.08}, "C11": {"Vzz_1e21_V_per_m2": -2.33, "asymmetry": 0.13}, "C12": {"Vzz_1e21_V_per_m2": 4.07, "asymmetry": 0.1}, "O1": {"Vzz_1e21_V_per_m2": 21.1, "asymmetry": 0.96, "isotope": "17O", "quadrupole_coupling_size_MHz": 13.0, "highest_NQR_line_MHz": 3.47}, "O2": {"Vzz_1e21_V_per_m2": 22.0, "asymmetry": 0.79, "isotope": "17O", "quadrupole_coupling_size_MHz": 13.6, "highest_NQR_line_MHz": 3.72}, "O3": {"Vzz_1e21_V_per_m2": -14.2, "asymmetry": 0.88, "isotope": "17O", "quadrupole_coupling_size_MHz": 8.76, "highest_NQR_line_MHz": 2.37}, "O4": {"Vzz_1e21_V_per_m2": 21.4, "asymmetry": 0.81, "isotope": "17O", "quadrupole_coupling_size_MHz": 13.2, "highest_NQR_line_MHz": 3.61}, "O5": {"Vzz_1e21_V_per_m2": -13.3, "asymmetry": 0.82, "isotope": "17O", "quadrupole_coupling_size_MHz": 8.25, "highest_NQR_line_MHz": 2.25}, "N1": {"Vzz_1e21_V_per_m2": -8.13, "asymmetry": 0.18, "Vzz_axis": "at 57° to its shortest bond (to C)", "isotope": "14N", "quadrupole_coupling_size_MHz": 4.02, "highest_NQR_line_MHz": 3.2}, "N2": {"Vzz_1e21_V_per_m2": 0.36, "asymmetry": 0.96, "Vzz_axis": "at 79° to its shortest bond (to O)", "isotope": "14N", "quadrupole_coupling_size_MHz": 0.178, "highest_NQR_line_MHz": 0.176}, "N3": {"Vzz_1e21_V_per_m2": -7.03, "asymmetry": 0.1, "Vzz_axis": "at 56° to its shortest bond (to C)", "isotope": "14N", "quadrupole_coupling_size_MHz": 3.47, "highest_NQR_line_MHz": 2.7}, "N4": {"Vzz_1e21_V_per_m2": -8.96, "asymmetry": 0.39, "Vzz_axis": "at 46° to its shortest bond (to C)", "isotope": "14N", "quadrupole_coupling_size_MHz": 4.43, "highest_NQR_line_MHz": 3.75}, "N5": {"Vzz_1e21_V_per_m2": -7.69, "asymmetry": 0.54, "Vzz_axis": "at 47° to its shortest bond (to C)", "isotope": "14N", "quadrupole_coupling_size_MHz": 3.8, "highest_NQR_line_MHz": 3.36}, "H1": {"Vzz_1e21_V_per_m2": 2.73, "asymmetry": 0.04, "isotope": "2H", "quadrupole_coupling_size_MHz": 0.189, "highest_NQR_line_MHz": 0.144}, "H2": {"Vzz_1e21_V_per_m2": 4.37, "asymmetry": 0.11, "isotope": "2H", "quadrupole_coupling_size_MHz": 0.302, "highest_NQR_line_MHz": 0.234}, "H3": {"Vzz_1e21_V_per_m2": 2.67, "asymmetry": 0.08, "isotope": "2H", "quadrupole_coupling_size_MHz": 0.184, "highest_NQR_line_MHz": 0.142}, "H4": {"Vzz_1e21_V_per_m2": 2.76, "asymmetry": 0.07, "isotope": "2H", "quadrupole_coupling_size_MHz": 0.191, "highest_NQR_line_MHz": 0.146}, "H5": {"Vzz_1e21_V_per_m2": 2.8, "asymmetry": 0.04, "isotope": "2H", "quadrupole_coupling_size_MHz": 0.193, "highest_NQR_line_MHz": 0.147}, "H6": {"Vzz_1e21_V_per_m2": 2.88, "asymmetry": 0.06, "isotope": "2H", "quadrupole_coupling_size_MHz": 0.199, "highest_NQR_line_MHz": 0.152}, "H7": {"Vzz_1e21_V_per_m2": 3.67, "asymmetry": 0.12, "isotope": "2H", "quadrupole_coupling_size_MHz": 0.254, "highest_NQR_line_MHz": 0.198}, "H8": {"Vzz_1e21_V_per_m2": 2.78, "asymmetry": 0.08, "isotope": "2H", "quadrupole_coupling_size_MHz": 0.192, "highest_NQR_line_MHz": 0.148}, "H9": {"Vzz_1e21_V_per_m2": 2.76, "asymmetry": 0.03, "isotope": "2H", "quadrupole_coupling_size_MHz": 0.191, "highest_NQR_line_MHz": 0.144}, "H10": {"Vzz_1e21_V_per_m2": 3.45, "asymmetry": 0.12, "isotope": "2H", "quadrupole_coupling_size_MHz": 0.238, "highest_NQR_line_MHz": 0.186}, "H11": {"Vzz_1e21_V_per_m2": 3.21, "asymmetry": 0.14, "isotope": "2H", "quadrupole_coupling_size_MHz": 0.222, "highest_NQR_line_MHz": 0.174}, "H12": {"Vzz_1e21_V_per_m2": 2.76, "asymmetry": 0.07, "isotope": "2H", "quadrupole_coupling_size_MHz": 0.191, "highest_NQR_line_MHz": 0.146}, "S": {"Vzz_1e21_V_per_m2": 15.2, "asymmetry": 0.53, "isotope": "33S", "quadrupole_coupling_size_MHz": 25.4, "highest_NQR_line_MHz": 13.3}}}, "ground_state": {"method": "r²SCAN+rVV10", "program": "dft", "energy_above_hull_meV_per_atom": 348, "magnetic_order": "none"}, "notes_on_the_results": {"notes": ["By Löwdin's projections, N1's p orbital along the axis of Vzz holds 1.59 electrons, and the two across it 1.17 each on average; N4's p orbital along the axis of Vzz holds 1.53 electrons, and the two across it 1.11 each on average; N5's p orbital along the axis of Vzz holds 1.51 electrons, and the two across it 1.13 each on average. These counts move charge from anions to cations, so they compare only between sites with like neighbours, and to about 0.03 electron. In our tests such counts followed large changes of a gradient, but not always those of about 10%.", "Where the asymmetry is near 1, Vzz's sign and axis say little.", "The remaining notes are on the crystal's structure and ground state.", "The crystal's relaxation moved far from the starting structure.", "Its volume ends 8% smaller and its cell's b ends 7% shorter than in the measured structure from which it began. The calculation leaves out thermal and zero-point expansion."]}, "run_times": {"this_property": ["r²SCAN+rVV10 single point with electric field gradients (72 atoms, 60 k-points): 23 s on 16 vCPUs (AMD EPYC).", "r²SCAN+rVV10 single point (72 atoms, 60 k-points): 39 s on 16 vCPUs (AMD EPYC).", "Together these used 17 vCPU-minutes."]}}